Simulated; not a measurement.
{"formula": "ZnCN2", "space_group": "I-42d", "property": "refractive index and optical absorption", "method": {"name": "r²SCAN by independent particles, moved to HSE06's gap, without excitons, local fields, phonons or spin–orbit coupling", "program": "dft", "known_error": "In our tests on 54 crystals with direct gaps over 1.2 eV, it missed the refractive index measured below the gap by 3% on average, while Abbe numbers were about a quarter too high, and absorption near the edge was often only half the measured."}, "notes": ["Local fields, which are strong in a molecule or a molecular ion, would lower the index most along its bonds, and can halve the birefringence.", "Coordinates of k are in the reciprocal axes of the conventional cell.", "The remaining notes are on the crystal's structure and ground state.", "The gap in r²SCAN is typically 20 to 30% too narrow, by our tests."], "caution": "The crystal's structure or ground state is in some doubt; see the notes after the results.", "structure": {"cell": {"a": 8.785, "c": 5.412}, "sites": [["Zn", "8d", 0.0464, 0.25, 0.125], ["C", "8d", 0.5686, 0.25, 0.125], ["N", "16e", 0.0724, 0.6913, 0.4201]], "relaxed_in": "r²SCAN", "starting_structure": "a measured one from the Crystallography Open Database"}, "values": {"refractive_index_at_long_wavelengths": 1.87, "electronic_permittivity": 3.5, "refractive_index_at_589_nm": 1.91, "refractive_index_at_589_nm_by_polarisation": {"across c": 1.73, "along c": 2.23}, "birefringence_at_long_wavelengths": 0.468, "birefringence_at_589_nm": 0.504, "abbe_number": 34, "onset_of_direct_absorption_at_1_per_μm_eV": 5.67, "onset_above_band_gap_eV": 0.77, "onset_of_direct_absorption_at_10_per_μm_eV": 6.28, "direct_absorption_at_589_nm_per_μm": 0, "efficiency_of_an_ideal_solar_cell_0.5_μm_thick_by_direct_absorption_percent": 0.0}, "ground_state": {"method": "r²SCAN", "program": "dft", "energy_above_hull_meV_per_atom": 0, "magnetic_order": "none"}, "notes_on_the_results": {"notes": ["Every transition is moved up by 1.05 eV, which makes the least direct gap 5.30 eV, as in HSE06. The band gap in HSE06 is 4.90 eV, and without phonons nothing is absorbed between the two.", "The transition across r²SCAN's least direct gap, at a point near k = (0, 0, 0.1), is weak: its Kane energy 2|p|²/m is 0.05 eV, as a mean over polarisations (0.00 across c and 0.14 along c). The first transition at that point whose mean Kane energy is 1 eV or more lies 1.11 eV higher.", "Direct absorption that is under 1 per μm, but can still matter in a thick piece, begins at the least direct gap of 5.30 eV.", "Some polarisation reaches 1 per μm at 5.52 eV, and at 5.73 eV all of them do, a spread of 0.21 eV. By axis, it is first reached at 5.73 eV across c and 5.52 eV along c.", "Up to 12 eV, the mean ε₂, smoothed, has a peak of 8.4 at 7.4 eV.", "The onsets share the error of HSE06's gap. In our tests on crystals other than halides to which it gave 4 to 6 eV, HSE06 missed 14 measured band gaps by 0.4 eV on average, nearly always too narrow, and 28 edges of absorption by as much, either way.", "The remaining notes are on the crystal's structure and ground state.", "Learned potentials relaxed some other structures of this formula and put them higher, and DFT didn't calculate them, so one may still be lower."]}, "run_times": {"this_property": ["HSE06 single point with band energies (16 atoms, 45 k-points, bands at 3 k-points): 61 s on 16 vCPUs (AMD EPYC).", "r²SCAN single point with independent-particle optics, 2 runs (16 atoms, 96 k-points): 27 s (1 k-point for the optics, 28 empty bands) and 4.3 min (47 empty bands) on 4 vCPUs (Intel Xeon).", "Together these used 35 vCPU-minutes."]}}